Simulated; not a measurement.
{"material": "A free film of monoclinic (P2₁/c) Hf0.5Zr0.5O2 with (-101) faces, 8 layers of cations thick, with its lattice free, bare", "series": ["A free film of monoclinic (P2₁/c) Hf0.5Zr0.5O2 with (-101) faces, 8 layers of cations thick, bare. What changes is the strain.", "A free film of a compound in the phase monoclinic (P2₁/c) with (-101) faces, 8 layers of cations thick, with its lattice free, bare. What changes is the compound.", "A free film of Hf0.5Zr0.5O2 with faces that come from the fluorite cube's {110}, 8 layers of cations thick, with its lattice free, bare. What changes is the phase and its face."], "method": "Plane-wave PAW DFT in VASP 6.6.1, with static nuclei and a 600 eV cutoff, on a neutral periodic film of Zr8Hf8O32 with 14 Å of vacuum and a dipole correction. It was cut from the crystal's r²SCAN+rVV10 structure (indexed on a cell of 5.107, 5.209 and 5.268 Å at 90.0°, 99.2° and 90.0°), with a face of 5.209 × 6.726 Å at 90.0°. Hf and Zr fill alternate planes, which cross the film. Energies are on a 2×1 k-mesh that is shifted off Γ. Levels are on a 2×2 one with Γ, which can miss a band's edge, and so are HSE06's energies, as differences from r²SCAN+rVV10's. One-shot HSE06 is HSE06's energy and levels on r²SCAN+rVV10's orbitals, without self-consistency. There is no vibrational energy, substrate or electrode. It began as the film that was found at that lattice with the help of the learned potential PET-MAD, whose search is in its own record, and r²SCAN+rVV10 then relaxed its atoms and its face's cell, with steps from PET-MAD. Areas are those before that, and its bonds are compared with the crystal's with that strain undone. Every atom was free, with no symmetry. The other functionals' values are single points on that structure and on its crystal's. By our own marks, a film keeps its phase if at most a twentieth of its middle layers' bonds break, as few are new, and as vectors they lie within 0.42 Å of the crystal's on average. A bond that moves by over 1.2 Å counts as broken.", "known_errors": ["r²SCAN+rVV10's bare surface energies, as means over Wulff shapes, against 17 measured on oxides, nearly all by calorimetry on powders: 28% off on average (our mark is 25%), and 7 are too large in size; the changes between them are 79% off (mark 50%), and 37 of 49 go the right way. This missed our marks. The measurements disagree too: monoclinic ZrO2 has 3.45 J/m² by its heat of solution (Radha et al., 2009), and 1.93 by that of adsorbing water (Drazin and Castro, 2015).", "r²SCAN+rVV10's shifts of the outer atoms, against 18 from diffraction on TiO2, Al2O3, MgO and ZnO: 64% off on average (our mark is 40%), and 12 are too large in size; 16 of 18 have the right sign. This missed our marks.", "The crystals' ionisation energies in HSE06, one-shot or self-consistent, against 9 from photoemission on oxides and GaN: 7% off on average (our mark is 10%), and 3 are too large in size; the changes between them are 71% off (mark 50%), and 24 of 27 go the right way. This missed our marks.", "A search with twice the effort, from another seed, found a lower form, by over 0.02 J/m², in 0 of 40 bare films that keep their phase. The largest gain was 0.00 J/m², or 0% of their mean surface energy.", "The records give the forms so found, but a film with no such start may have missed as much.", "In PBEsol, Quantum ESPRESSO's energies for each area differ from VASP's by 1.1% on average, in 82 of our bare films.", "On average over the 306 of our bare Hf0.5Zr0.5O2 films that had both, one-shot HSE06 differs from self-consistent HSE06 by 0.2% in the energy for each area, +0.05 eV (+0.6%) in the ionisation energy and +0.13 eV (+2.4%) in the gap."], "thickness_at_the_crystal's_density_nm": 1.58, "r²SCAN+rVV10_phase": "Of the 78 bonds that its middle has as cut, it has broken 0, and it has made 0 new. As vectors they lie 0.16 Å from the crystal's. The coordination there is 6.8. So it keeps its phase.", "energies": {"about": "The film's energy over that of its crystal, for the area of its two faces, so it's their mean.", "surface_energy_J_per_m2": {"r²SCAN+rVV10": 1.683, "r²SCAN": 1.481, "PBEsol": 1.359, "LDA": 1.547, "one-shot HSE06": 1.377, "HSE06": 1.374, "spread_as_percent_of_the_main_value": 19}, "the_compound's_usual_phase": "monoclinic (P2₁/c)", "the_film's_energy_over_that_phase's_crystal_meV_per_cation": {"r²SCAN+rVV10": 460.0, "r²SCAN": 404.7, "PBEsol": 371.4, "LDA": 423.0, "one-shot HSE06": 376.3, "HSE06": 375.5}}, "r²SCAN+rVV10_stress": {"principal_strains_percent": [1.83, -1.24], "energy_gained_by_freeing_the_lattice_meV_per_cation": 11.9}, "levels_eV": {"the_top's_vacuum_over_the_bottom's": {"r²SCAN+rVV10": 0.0, "r²SCAN": 0.0, "PBEsol": 0.0, "LDA": 0.0, "HSE06": 0.0}, "about_the_edges": "Against the vacuum beside each face. The film's own edges are its last filled and first empty levels, wherever in the film they lie. The crystal's edges are those of the bulk, placed by the mean potential at the middle layers' cations, so they leave out surface states and confinement.", "the_film's_own_edges": {"r²SCAN+rVV10": {"top": {"ionisation_energy": 6.92, "electron_affinity": 2.29}, "bottom": {"ionisation_energy": 6.92, "electron_affinity": 2.29}, "gap": 4.63}, "one-shot HSE06": {"top": {"ionisation_energy": 7.67, "electron_affinity": 1.82}, "bottom": {"ionisation_energy": 7.67, "electron_affinity": 1.83}, "gap": 5.84}, "HSE06": {"top": {"ionisation_energy": 7.61, "electron_affinity": 1.86}, "bottom": {"ionisation_energy": 7.61, "electron_affinity": 1.86}, "gap": 5.75}}, "the_crystal's_edges": {"r²SCAN+rVV10": {"top": {"ionisation_energy": 6.84, "electron_affinity": 2.58}, "bottom": {"ionisation_energy": 6.84, "electron_affinity": 2.58}, "gap": 4.27}, "one-shot HSE06": {"top": {"ionisation_energy": 7.58, "electron_affinity": 2.13}, "bottom": {"ionisation_energy": 7.58, "electron_affinity": 2.13}, "gap": 5.45}, "HSE06": {"top": {"ionisation_energy": 7.51, "electron_affinity": 2.16}, "bottom": {"ionisation_energy": 7.52, "electron_affinity": 2.16}, "gap": 5.35}}}, "r²SCAN+rVV10_structure": {"about": "Coordinations are Hoppe's effective ones, with their weighted bond lengths. An anion's charge is Bader's, with its hydrogens'. A face's anions are those down to 1.2 Å under its outer layer of cations.", "space_group_within_0.05_A": "P2_1", "its_cut_leaves_two_like_faces": true, "the_crystal": {"coordination": 6.7, "bond_A": 2.134, "bader_charge_e": 2.66, "anions": ["4 O on 3 cations at 2.09 Å, -1.31 e", "4 O on 4 cations at 2.20 Å, -1.36 e"]}, "layers_of_cations_from_the_top": {"coordination": [4.8, 6.8, 6.9, 6.8, 6.8, 6.9, 6.8, 4.8], "bond_A": [2.037, 2.134, 2.156, 2.136, 2.136, 2.156, 2.134, 2.038], "bader_charge_e": [2.58, 2.65, 2.66, 2.66, 2.66, 2.66, 2.65, 2.58]}, "spacings_between_them_A": [1.713, 1.866, 2.0, 1.892, 2.0, 1.867, 1.713], "their_changes_from_the_crystal's_percent": [-13.4, -5.3, 1.1, -4.0, 1.1, -5.3, -13.4], "each_face's_anions_and_any_foreign_ones_inside": {"top": ["1 O on 2 cations at 1.99 Å, -1.28 e", "3 O on 3 cations at 2.10 Å, -1.30 e"], "bottom": ["1 O on 2 cations at 1.99 Å, -1.28 e", "3 O on 3 cations at 2.10 Å, -1.30 e"]}, "cell_A": [[5.304, 0.0, 0.0], [0.0, 6.643, 0.0], [0.0, 0.0, 29.2]], "fractional_positions": {"O": "0.4887 0.5748 0.7596; 0.7419 0.1230 0.7368; 0.2705 0.0784 0.7275; 0.8927 0.7981 0.7014; 0.7739 0.3969 0.6723; 0.4008 0.7171 0.6721; 0.2472 0.3464 0.6641; 0.6236 0.0738 0.6391; 0.1029 0.9273 0.6247; 0.7445 0.6462 0.6038; 0.2615 0.5770 0.5915; 0.8573 0.3178 0.5682; 0.3605 0.1708 0.5653; 0.7565 0.9087 0.5387; 0.2410 0.8419 0.5280; 0.6359 0.5798 0.5018; 0.1357 0.4204 0.4982; 0.7409 0.1584 0.4721; 0.2565 0.0916 0.4614; 0.8605 0.8296 0.4348; 0.3569 0.6826 0.4319; 0.7613 0.4233 0.4085; 0.2445 0.3541 0.3962; 0.6030 0.0730 0.3753; 0.1235 0.9264 0.3610; 0.7469 0.6540 0.3360; 0.9008 0.2834 0.3279; 0.2736 0.6033 0.3278; 0.3923 0.2021 0.2986; 0.7703 0.9219 0.2725; 0.2416 0.8772 0.2632; 0.9881 0.4254 0.2404", "Zr": "0.5350 0.8397 0.7271; 0.9798 0.1033 0.6777; 0.4566 0.8748 0.5943; 0.9601 0.6180 0.5405; 0.4600 0.3823 0.4596; 0.9565 0.1255 0.4058; 0.4794 0.8969 0.3223; 0.0347 0.1605 0.2729", "Hf": "0.4952 0.3351 0.7199; 0.0410 0.6233 0.6519; 0.5440 0.3582 0.6075; 0.0393 0.1264 0.5244; 0.5392 0.8739 0.4757; 0.0438 0.6420 0.3925; 0.5409 0.3768 0.3481; 0.9949 0.6650 0.2802"}}, "run_times": ["a crystal's r²SCAN+rVV10 relaxation in VASP, with steps from PET-MAD, 5 runs (12 to 24 atoms): 246 to 776 s each on 16 vCPUs (AMD EPYC, Intel Xeon).", "a search of the faces with the learned potential PET-MAD, 2 runs (48 atoms): 167 to 491 s each on 16 vCPUs (AMD EPYC).", "a film's r²SCAN+rVV10 relaxation in VASP, with steps from PET-MAD, 7 runs (48 atoms): 436 to 1,293 s each on 16 vCPUs (AMD EPYC, Intel Xeon).", "relaxations with the learned potential PET-MAD (48 atoms): 52 s on 8 vCPUs (AMD EPYC).", "a film's single points in VASP, in r²SCAN+rVV10, r²SCAN, PBEsol and the LDA, with Bader's charges by critic2 (48 atoms): 502 s on 16 vCPUs (AMD EPYC).", "a film's one-shot HSE06 single point in VASP, after one in r²SCAN+rVV10 (48 atoms): 648 s on 16 vCPUs (Intel Xeon).", "a film's HSE06 single point in VASP, after one in r²SCAN+rVV10 (48 atoms): 4,344 s on 32 vCPUs (Intel Xeon).", "a crystal's single points in VASP, in r²SCAN+rVV10, r²SCAN, PBEsol and the LDA, with Bader's charges by critic2 (12 atoms): 119 s on 8 vCPUs (Intel Xeon).", "a crystal's one-shot HSE06 single point in VASP, after one in r²SCAN+rVV10, 2 runs (12 atoms): 100 to 210 s each on 8 vCPUs (AMD EPYC, Intel Xeon).", "a crystal's HSE06 single point in VASP, after one in r²SCAN+rVV10 (12 atoms): 904 s on 16 vCPUs (AMD EPYC).", "a crystal's single points in VASP, in r²SCAN+rVV10, r²SCAN, PBEsol and the LDA, with Bader's charges by critic2 (12 atoms): 322 s on 16 vCPUs (AMD EPYC).", "a crystal's HSE06 single point in VASP, after one in r²SCAN+rVV10 (12 atoms): 929 s on 32 vCPUs (AMD EPYC)."]}